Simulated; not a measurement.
{"formula": "BaNiPaS3", "space_group": "Cmcm", "property": "refractive index and optical absorption", "method": {"name": "r²SCAN by independent particles, moved to HSE06's gap, without excitons, local fields, phonons or spin–orbit coupling", "program": "dft", "known_error": "We have no test on magnets, and in our tests on 54 other crystals with direct gaps over 1.2 eV, it missed the refractive index measured below the gap by 3% on average."}, "notes": ["Spin–orbit coupling, which is left out, splits a partly filled f shell, and may change the gap and this spectrum markedly.", "The onsets share the error of HSE06's gap. We have no test on such magnets, and in our tests on four magnetic dioxides of actinides HSE06 missed the measured gap by 0.3 eV on average.", "The remaining notes are on the crystal's structure and ground state.", "Few compounds of Pa have been made, so a missing competing phase is likelier than usual.", "A partly filled 5f shell has several states in r²SCAN, and a calculation can end in one that is up to 0.1 eV per atom above the lowest, with another gap and another ranking of the magnetic orders.", "r²SCAN puts the filled 5f levels of protactinium too high and the empty ones too low, so the real gap may be much wider than r²SCAN's.", "The ground state's two gaps alone don't show whether spin–orbit coupling has inverted the bands.", "r²SCAN can choose the wrong magnetic order, or give one to a crystal that really has none."], "caution": "Some of these results are doubtful; see the notes after them.", "structure": {"cell": {"a": 3.89, "b": 13.644, "c": 10.248}, "sites": [["Ba", "4c", 0, 0.2577, 0.25], ["Ni", "4c", 0, 0.5308, 0.25], ["Pa", "4a", 0, 0, 0], ["S", "4c", 0, 0.9397, 0.25], ["S", "8f", 0, 0.3681, 0.5723]], "relaxed_in": "r²SCAN", "starting_structure": "a calculated one from the Alexandria database"}, "values": {"refractive_index_at_long_wavelengths": 3.77, "electronic_permittivity": 14.2, "refractive_index_at_589_nm": 3.32, "refractive_index_at_589_nm_by_polarisation": {"along a": 2.77, "along b": 2.71, "along c": 4.25}, "birefringence_at_long_wavelengths": 0.745, "birefringence_at_589_nm": 1.537, "abbe_number": null, "onset_of_direct_absorption_at_1_per_μm_eV": 0.6, "onset_above_band_gap_eV": 0.01, "onset_of_direct_absorption_at_10_per_μm_eV": 0.93, "direct_absorption_at_589_nm_per_μm": 35, "efficiency_of_an_ideal_solar_cell_0.5_μm_thick_by_direct_absorption_percent": 18.5}, "ground_state": {"method": "r²SCAN", "program": "dft", "energy_above_hull_meV_per_atom": 25, "magnetic_order": "antiferromagnetic"}, "notes_on_the_results": {"notes": ["Every transition is moved up by 0.36 eV, which makes the least direct gap 0.59 eV, as in HSE06. That is also its band gap.", "The transition across r²SCAN's least direct gap is forbidden or nearly so: its Kane energy 2|p|²/m is under 0.01 eV. The first transition at that point whose mean Kane energy is 1 eV or more lies 2.41 eV higher.", "Some polarisation reaches 1 per μm at 0.59 eV, and at 0.72 eV all of them do, a spread of 0.13 eV. By axis, it is first reached at 0.72 eV along a, 0.59 eV along b and 0.59 eV along c.", "Up to 8 eV, the mean ε₂, smoothed by 0.1 eV, has peaks of 12 at 1.0 eV, 9.6 at 2.1 eV, 5.3 at 4.3 eV and 7.4 at 5.3 eV.", "Light of 589 nm lies above the direct gap, so the index there is the real part of a complex one, which we haven't tested and which can change fast with the wavelength. The mean index doesn't rise from 656 nm to 486, where it is 3.53 and 2.71, so it has no Abbe number.", "Sunlight (AM1.5G) offers 62.7 mA/cm² above the band gap of 0.59 eV, of which a film 500 nm thick on a mirror, with no reflection at its front, absorbs 62.2. With only the radiative loss of a perfect absorber with that gap, a film's efficiency would be 18.5%. That is as uncertain as the absorption near the edge.", "The shift exceeds the gap that it corrects, so the strength of the absorption near the edge is uncertain. Where that absorption is strong, the index is uncertain too, even at long wavelengths. In a magnet one shift for all transitions is crude, and those within an ion's own shell, which colour many such crystals, are missing. With Pa, spin–orbit coupling could lower the edge by anything from almost nothing to about 1.2 eV, and no value from this spectrum is corrected for that. If p, d or f levels of Pa form a band edge, spin–orbit coupling mixes them, which can brighten a weak or forbidden transition, though not one that parity forbids, and can shrink the spread between polarisations. r²SCAN misplaces the f levels of Pa, so the transitions from or to them are unreliable.", "The remaining notes are on the crystal's structure and ground state.", "The ground state's moments on protactinium are the spins alone, without the orbital moments that spin–orbit coupling brings. The real moments on protactinium, and their order, may be quite different, or they may vanish."]}, "run_times": {"this_property": ["HSE06 single point with band energies, 5 runs (24 atoms, 12 k-points, spin-polarised): from 12 min (bands at 4 k-points) to 32 min (bands at 5 k-points) on 16 vCPUs, summing to 1.7 h.", "PBEsol+U single point, 3 runs (24 atoms, 6 k-points, spin-polarised): 49 s to 3.1 min each on 4 vCPUs (Intel Xeon), summing to 5.5 min.", "PBEsol+U search for the lowest filling of the orbitals (24 atoms, 6 k-points, spin-polarised, light settings): 8.3 min on 4 vCPUs (Intel Xeon).", "r²SCAN single point with independent-particle optics, 2 runs (24 atoms, 216 k-points, spin-polarised): 1.8 min (1 k-point for the optics, 118 empty bands) and 44 min (189 empty bands, k·p interpolation between the k-points) on 16 vCPUs.", "Together these used 40 vCPU-hours."]}}